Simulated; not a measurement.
{"series": "Ions by the loss of CF3 from M(CF3)Cl2, in the gas", "what_changes": "the central atom, M", "about": "These values are gathered from the members' own records, and the series may have further members that aren't given here. A pair of members is compared in the methods that have both. The methods disagree on it if two put it in opposite orders, each by more than any stated margin, and it's otherwise too close to tell if one is within that margin. Signs are counted likewise. A percentage is null where the mean size is within the margin. Agreement between methods doesn't show that they're right.", "quantities": [{"quantity": "the threshold at 0 K of dissociative attachment, with the electron on what is lost, in eV", "methods_and_checks": ["A threshold is the least energy that an electron has to bring for the parts at rest, with no barrier or resonance calculated, and a negative one means that the step gives out energy. Single points in PySCF, in a triple-zeta basis with diffuse functions (quadruple zeta for CCSD(T)), on ωB97X-D3(BJ) structures, with a shared spin–orbit shift and, unless the value is vertical, zero-point energy. A member may never have been made. Each ion has the lowest form that any start reached. Other isomers weren't searched for, and may lie lower. Thresholds of attachment aren't checked against measurements."], "members": [{"member": "e⁻ + B(CF3)Cl2 → BCl2 + CF3⁻", "ωB97M-V": 2.58, "PBE0-D3(BJ)": 2.58, "r²SCAN-D4": 2.42, "B2GP-PLYP-D3(BJ)": 2.54, "CCSD(T)": 2.54}, {"member": "e⁻ + Al(CF3)Cl2 → AlCl2 + CF3⁻", "ωB97M-V": 1.55, "PBE0-D3(BJ)": 1.54, "r²SCAN-D4": 1.47, "B2GP-PLYP-D3(BJ)": 1.53, "CCSD(T)": 1.54}, {"member": "e⁻ + Si(CF3)Cl2 → SiCl2 + CF3⁻", "ωB97M-V": -0.22, "PBE0-D3(BJ)": 0.24, "r²SCAN-D4": 0.31, "B2GP-PLYP-D3(BJ)": 0.03, "CCSD(T)": -0.07}, {"member": "e⁻ + Sb(CF3)Cl2 → SbCl2 + CF3⁻", "ωB97M-V": 0.47, "PBE0-D3(BJ)": 0.64, "r²SCAN-D4": 0.59, "B2GP-PLYP-D3(BJ)": 0.54, "CCSD(T)": 0.52}], "agreement": {"margin": 0.05, "all methods": {"on_each_member's_sign": {"agree": 3, "disagree": 1}, "on_each_pair's_order": {"agree": 6, "disagree": 0}}, "PBE0-D3(BJ) against ωB97M-V": {"on_each_member's_sign": {"agree": 3, "disagree": 1}, "on_each_pair's_order": {"agree": 6, "disagree": 0}, "mean_difference": 0.155, "mean_absolute_difference_as_percent_of_the_mean_size": 13.3, "mean_absolute_difference_in_changes_between_members_as_percent_of_their_mean_size": 16.7}, "r²SCAN-D4 against ωB97M-V": {"on_each_member's_sign": {"agree": 3, "disagree": 1}, "on_each_pair's_order": {"agree": 6, "disagree": 0}, "mean_difference": 0.102, "mean_absolute_difference_as_percent_of_the_mean_size": 18.5, "mean_absolute_difference_in_changes_between_members_as_percent_of_their_mean_size": 23.9}, "B2GP-PLYP-D3(BJ) against ωB97M-V": {"on_each_member's_sign": {"agree": 3, "disagree": 0, "too_close_to_tell": 1}, "on_each_pair's_order": {"agree": 6, "disagree": 0}, "mean_difference": 0.065, "mean_absolute_difference_as_percent_of_the_mean_size": 7.9, "mean_absolute_difference_in_changes_between_members_as_percent_of_their_mean_size": 10.1}, "CCSD(T) against ωB97M-V": {"on_each_member's_sign": {"agree": 4, "disagree": 0}, "on_each_pair's_order": {"agree": 6, "disagree": 0}, "mean_difference": 0.0375, "mean_absolute_difference_as_percent_of_the_mean_size": 5.2, "mean_absolute_difference_in_changes_between_members_as_percent_of_their_mean_size": 6.6}}}, {"quantity": "the threshold at 0 K of dissociative ionisation, in eV", "methods_and_checks": ["A threshold is the least energy that an electron has to bring for the parts at rest, with no barrier or resonance calculated, and a negative one means that the step gives out energy. Single points in PySCF, in a triple-zeta basis with diffuse functions (quadruple zeta for CCSD(T)), on ωB97X-D3(BJ) structures, with a shared spin–orbit shift and, unless the value is vertical, zero-point energy. A member may never have been made. Each ion has the lowest form that any start reached. Other isomers weren't searched for, and may lie lower. The check that follows covers only the members that are marked as within it. On 16 measured thresholds of dissociative ionisation (of halomethanes, three hydrides and three carbonyls), ωB97M-V is off by a mean of 0.25 eV (2.1%), which passes the limit of 3% that was set beforehand, as do its trends."], "members": [{"member": "e⁻ + B(CF3)Cl2 → BCl2⁺ + CF3 + 2 e⁻", "ωB97M-V": 11.61, "PBE0-D3(BJ)": 11.52, "r²SCAN-D4": 11.41, "B2GP-PLYP-D3(BJ)": 11.5, "CCSD(T)": 11.65}, {"member": "e⁻ + Al(CF3)Cl2 → AlCl2⁺ + CF3 + 2 e⁻", "ωB97M-V": 11.12, "PBE0-D3(BJ)": 10.97, "r²SCAN-D4": 10.93, "B2GP-PLYP-D3(BJ)": 11.0, "CCSD(T)": 11.13}, {"member": "e⁻ + Si(CF3)Cl2 → SiCl2⁺ + CF3 + 2 e⁻", "ωB97M-V": 11.24, "PBE0-D3(BJ)": 11.2, "r²SCAN-D4": 11.14, "B2GP-PLYP-D3(BJ)": 11.19, "CCSD(T)": 11.32}, {"member": "e⁻ + Sb(CF3)Cl2 → SbCl2⁺ + CF3 + 2 e⁻", "ωB97M-V": 10.64, "PBE0-D3(BJ)": 10.47, "r²SCAN-D4": 10.43, "B2GP-PLYP-D3(BJ)": 10.48, "CCSD(T)": 10.57}], "agreement": {"margin": 0.05, "all methods": {"on_each_member's_sign": {"agree": 4, "disagree": 0}, "on_each_pair's_order": {"agree": 6, "disagree": 0}}, "PBE0-D3(BJ) against ωB97M-V": {"on_each_member's_sign": {"agree": 4, "disagree": 0}, "on_each_pair's_order": {"agree": 6, "disagree": 0}, "mean_difference": -0.112, "mean_absolute_difference_as_percent_of_the_mean_size": 1.0, "mean_absolute_difference_in_changes_between_members_as_percent_of_their_mean_size": 14.9}, "r²SCAN-D4 against ωB97M-V": {"on_each_member's_sign": {"agree": 4, "disagree": 0}, "on_each_pair's_order": {"agree": 6, "disagree": 0}, "mean_difference": -0.175, "mean_absolute_difference_as_percent_of_the_mean_size": 1.6, "mean_absolute_difference_in_changes_between_members_as_percent_of_their_mean_size": 11.2}, "B2GP-PLYP-D3(BJ) against ωB97M-V": {"on_each_member's_sign": {"agree": 4, "disagree": 0}, "on_each_pair's_order": {"agree": 6, "disagree": 0}, "mean_difference": -0.11, "mean_absolute_difference_as_percent_of_the_mean_size": 1.0, "mean_absolute_difference_in_changes_between_members_as_percent_of_their_mean_size": 11.2}, "CCSD(T) against ωB97M-V": {"on_each_member's_sign": {"agree": 4, "disagree": 0}, "on_each_pair's_order": {"agree": 6, "disagree": 0}, "mean_difference": 0.015, "mean_absolute_difference_as_percent_of_the_mean_size": 0.4, "mean_absolute_difference_in_changes_between_members_as_percent_of_their_mean_size": 15.8}}}, {"quantity": "the threshold at 0 K of dissociative attachment, with the electron on what remains, in eV", "methods_and_checks": ["A threshold is the least energy that an electron has to bring for the parts at rest, with no barrier or resonance calculated, and a negative one means that the step gives out energy. Single points in PySCF, in a triple-zeta basis with diffuse functions (quadruple zeta for CCSD(T)), on ωB97X-D3(BJ) structures, with a shared spin–orbit shift and, unless the value is vertical, zero-point energy. A member may never have been made. Each ion has the lowest form that any start reached. Other isomers weren't searched for, and may lie lower. Thresholds of attachment aren't checked against measurements."], "members": [{"member": "e⁻ + B(CF3)Cl2 → BCl2⁻ + CF3", "ωB97M-V": 2.98, "PBE0-D3(BJ)": 2.92, "r²SCAN-D4": 2.84, "B2GP-PLYP-D3(BJ)": 2.97, "CCSD(T)": 2.88}, {"member": "e⁻ + Al(CF3)Cl2 → AlCl2⁻ + CF3", "ωB97M-V": 0.96, "PBE0-D3(BJ)": 0.81, "r²SCAN-D4": 0.89, "B2GP-PLYP-D3(BJ)": 0.94, "CCSD(T)": 0.96}, {"member": "e⁻ + Si(CF3)Cl2 → SiCl2⁻ + CF3", "ωB97M-V": 0.54, "PBE0-D3(BJ)": 0.44, "r²SCAN-D4": 0.47, "B2GP-PLYP-D3(BJ)": 0.52, "CCSD(T)": 0.53}, {"member": "e⁻ + Sb(CF3)Cl2 → SbCl2⁻ + CF3", "note": "The methods disagree on the spin of SbCl2⁻: the triplet is lower in PBE0-D3(BJ) and r²SCAN-D4, by up to 0.10 eV. The relaxed SbCl2⁻ is taken as the singlet in every method.", "ωB97M-V": 0.42, "PBE0-D3(BJ)": 0.35, "r²SCAN-D4": 0.37, "B2GP-PLYP-D3(BJ)": 0.38, "CCSD(T)": 0.4}], "agreement": {"margin": 0.05, "all methods": {"on_each_member's_sign": {"agree": 4, "disagree": 0}, "on_each_pair's_order": {"agree": 6, "disagree": 0}}, "PBE0-D3(BJ) against ωB97M-V": {"on_each_member's_sign": {"agree": 4, "disagree": 0}, "on_each_pair's_order": {"agree": 6, "disagree": 0}, "mean_difference": -0.095, "mean_absolute_difference_as_percent_of_the_mean_size": 7.8, "mean_absolute_difference_in_changes_between_members_as_percent_of_their_mean_size": 3.7}, "r²SCAN-D4 against ωB97M-V": {"on_each_member's_sign": {"agree": 4, "disagree": 0}, "on_each_pair's_order": {"agree": 6, "disagree": 0}, "mean_difference": -0.0825, "mean_absolute_difference_as_percent_of_the_mean_size": 6.7, "mean_absolute_difference_in_changes_between_members_as_percent_of_their_mean_size": 3.3}, "B2GP-PLYP-D3(BJ) against ωB97M-V": {"on_each_member's_sign": {"agree": 4, "disagree": 0}, "on_each_pair's_order": {"agree": 6, "disagree": 0}, "mean_difference": -0.0225, "mean_absolute_difference_as_percent_of_the_mean_size": 1.8, "mean_absolute_difference_in_changes_between_members_as_percent_of_their_mean_size": 1.1}, "CCSD(T) against ωB97M-V": {"on_each_member's_sign": {"agree": 4, "disagree": 0}, "on_each_pair's_order": {"agree": 6, "disagree": 0}, "mean_difference": -0.0325, "mean_absolute_difference_as_percent_of_the_mean_size": 2.7, "mean_absolute_difference_in_changes_between_members_as_percent_of_their_mean_size": 3.8}}}]}